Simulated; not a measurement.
{"formula": "C4H4N2", "space_group": "P2_1/c", "property": "Bader charges", "method": {"name": "r²SCAN+rVV10, with Bader's analysis of the density", "program": "our DFT code", "known_error": "In our tests on over 100 crystals, our DFT code's and VASP's mean charges of an element differed by 0.01 e in the median, and by about 0.3 e at most, in perchlorates, where our DFT code's match a calculation with all the electrons."}, "notes": ["A Bader charge is not an oxidation state: in a salt it's usually smaller, and in an alloy it also counts how the atoms share the space.", "Our own script averages the atoms' charges, and gives any maximum of the density on a bond between two like atoms of a non-metal or metalloid to those atoms.", "The remaining notes are on the crystal's structure and ground state.", "In a crystal of molecules, the gap in r²SCAN+rVV10 was typically 35 to 45% narrower than by G₀W₀ in our tests."], "values": {"mean_charges_e": {"C": 0.54, "H": 0.1, "N": -1.28}, "mean_basin_volumes_Å3": {"C": 9.7, "H": 6.1, "N": 15.8}}, "structure": {"cell": {"a": 10.927, "b": 3.572, "c": 10.92, "beta": 117.02}, "sites": [["C", "4e", 0.0509, 0.1176, 0.1296], ["C", "4e", 0.1285, 0.1257, 0.0581], ["C", "4e", 0.3705, 0.6193, 0.9412], ["C", "4e", 0.4508, 0.6291, 0.0831], ["H", "4e", 0.0926, 0.2169, 0.2351], ["H", "4e", 0.2337, 0.2264, 0.1078], ["H", "4e", 0.2652, 0.7205, 0.8954], ["H", "4e", 0.4102, 0.7366, 0.1506], ["N", "4e", 0.0783, 0.4918, 0.4283], ["N", "4e", 0.4192, 0.4899, 0.8573]], "relaxed_in": "r²SCAN+rVV10", "starting_structure": "a measured one from the Crystallography Open Database"}, "ground_state": {"method": "r²SCAN+rVV10", "program": "our DFT code", "energy_above_hull_meV_per_atom": 266, "magnetic_order": "none"}, "notes_on_the_results": {"notes": ["The remaining notes are on the crystal's structure and ground state.", "Its volume ends 10% smaller and its cell's b ends 6% shorter than in the measured structure from which it began. The calculation leaves out thermal and zero-point expansion.", "Another structure of this formula, a measured one (COD 4516344) in space group Pna2_1, made of separate C₄H₄N₂ molecules whose atoms are bonded differently, lies 20 meV per atom below the crystal."]}, "run_times": {"this_property": ["Our DFT code, r²SCAN+rVV10 single point with Bader charges (40 atoms, 96 k-points): 15 s on 16 vCPUs (AMD EPYC)."]}}